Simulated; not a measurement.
{"formula": "La4FeGa3O12", "space_group": "P-1", "property": "band gap", "method": {"name": "HSE06, without phonons or spin–orbit coupling", "program": "dft", "known_error": "In our tests on 44 magnetic insulators of 3d metals, HSE06 missed the measured gap, mostly an edge of absorption, by 0.7 eV on average, and was usually too wide."}, "notes": ["Excitations within a partly filled d shell can absorb light far below this gap.", "The remaining notes are on the crystal's structure and ground state.", "r²SCAN+U can choose the wrong magnetic order, or give one to a crystal that really has none."], "structure": {"cell": {"a": 5.534, "b": 5.525, "c": 7.81, "alpha": 90.03, "beta": 89.97, "gamma": 89.99}, "sites": [["La", "2i", 0.0063, 0.476, 0.2511], ["La", "2i", 0.4947, 0.9754, 0.2509], ["Fe", "1a", 0, 0, 0], ["Ga", "1b", 0, 0, 0.5], ["Ga", "1e", 0.5, 0.5, 0], ["Ga", "1h", 0.5, 0.5, 0.5], ["O", "2i", 0.0706, 0.9893, 0.747], ["O", "2i", 0.223, 0.7174, 0.038], ["O", "2i", 0.2258, 0.7247, 0.4613], ["O", "2i", 0.2749, 0.225, 0.4615], ["O", "2i", 0.2826, 0.2217, 0.0378], ["O", "2i", 0.4276, 0.4893, 0.749]], "relaxed_in": "r²SCAN+U (U = 2.5 eV on Fe)", "starting_structure": "a calculated one from the Materials Project"}, "values": {"band_gap_eV": 3.79, "gap_type": null, "least_direct_gap_eV": null, "sizes_of_the_largest_moments_within_atomic_spheres_μB": {"Fe": 4.02}}, "ground_state": {"method": "r²SCAN+U", "program": "dft", "energy_above_hull_meV_per_atom": 6, "band_gap_eV": 2.75, "magnetic_order": "antiferromagnetic"}, "notes_on_the_results": {"notes": ["Whether the gap is direct is left open, since the calculated cell, of 40 atoms, is nearly 4 copies of a smaller one, whose bands it folds together."]}, "run_times": {"this_property": ["HSE06 single point (40 atoms, 16 k-points, spin-polarised): 41 s on 32 vCPUs (AMD EPYC)."]}}